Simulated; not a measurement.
{"formula": "LiSbO3", "space_group": "Pnna", "property": "Seebeck coefficient against doping and temperature", "of": {"carriers": "electrons"}, "method": {"name": "Boltzmann equation at a constant relaxation time, on HSE06's bands with spin–orbit coupling, as our own script fitted them to its levels and r²SCAN's", "program": "The DFT code and BoltzTraP2 26.3.1", "known_error": "In our only tests with gaps over 1 eV in r²SCAN, on three oxides and TiCoSb, whose gaps reach 2.2 eV, it fell short of all 14 measured coefficients, typically by a third. Our checks add no k-points between the lines that a note describes, so a value can occasionally be off by several times what they show, above all where many bands cross near an edge, as in a supercell."}, "notes": ["Each mass is that of one parabolic band with as many electrons and the same conductivity or Seebeck coefficient.", "The values without an axis are for grains of all orientations side by side.", "While one sign of carrier conducts, the coefficient depends on how the relaxation time changes with energy, and not on its length. The second set of values has scattering in proportion to the density of states, which in doped crystals missed measurements by more, nearly always falling short, and sometimes had the wrong sign.", "The highest power factor is sought among the dopings of 10¹⁷ to 10²¹ per cm³ that give the coefficient the carriers' own sign, and leave the Fermi level within 0.5 eV of the gap.", "Doping only moves the Fermi level in the static crystal's bands, which is crude at 10²¹ per cm³. Phonon drag and polarons are left out, and whether the crystal can be so doped or so heated isn't calculated.", "The remaining notes are on the crystal's structure and ground state.", "The gap in r²SCAN is typically 20 to 30% too narrow, by our tests."], "values": {"net_doping_per_cm3": [1e+18, 1e+19, 1e+20, 1e+21], "seebeck_coefficient_microvolt_per_K": {"300 K": [-385, -196, -60, null], "600 K": [-475, -280, -112, null], "900 K": [-530, -333, -153, null]}, "seebeck_coefficient_with_scattering_by_density_of_states_microvolt_per_K": {"300 K": [-340, -155, -37, null], "600 K": [-427, -233, -74, null], "900 K": [-478, -282, -107, null]}, "seebeck_coefficient_by_axis_microvolt_per_K": {"a": {"300 K": [null, null, -60, null], "600 K": [null, -280, -112, null], "900 K": [-529, -333, -152, null]}, "b": {"300 K": [-385, -195, -60, null], "600 K": [-475, -280, -111, null], "900 K": [-528, -332, -151, null]}, "c": {"300 K": [-385, -196, null, null], "600 K": [-476, -281, -113, null], "900 K": [-530, -334, -154, null]}}, "conductivity_over_relaxation_time_1e18_per_ohm_m_s": {"300 K": [0.065, 0.65, 6.0, null], "600 K": [0.063, 0.62, 5.9, null], "900 K": [0.06, 0.6, 5.7, null]}, "conductivity_over_relaxation_time_by_axis_1e18_per_ohm_m_s": {"a": {"300 K": [null, null, 6.5, null], "600 K": [null, 0.67, 6.4, null], "900 K": [0.065, 0.64, 6.2, null]}, "b": {"300 K": [0.051, 0.51, 4.7, null], "600 K": [0.049, 0.49, 4.6, null], "900 K": [0.047, 0.47, 4.4, null]}, "c": {"300 K": [0.074, 0.74, 6.9, null], "600 K": [0.071, 0.71, 6.8, null], "900 K": [0.069, 0.69, 6.6, null]}}, "fermi_level_above_the_conduction_band_bottom_eV": {"300 K": [-0.05, 0.02, 0.17, null], "600 K": [-0.16, -0.03, 0.16, null], "900 K": [-0.28, -0.1, 0.13, null]}, "conductivity_mass_in_electron_masses": {"300 K": [0.43, 0.44, 0.47, null], "600 K": [0.45, 0.45, 0.48, null], "900 K": [0.47, 0.47, 0.49, null]}, "seebeck_mass_in_electron_masses": {"300 K": [0.43, 0.43, 0.44, null], "600 K": [0.43, 0.44, 0.45, null], "900 K": [0.44, 0.44, 0.45, null]}, "highest_power_factor_over_relaxation_time_1e10_W_per_m_K2_s": {"300 K": 2.7, "600 K": 7.5, "900 K": 14}, "doping_at_that_power_factor_per_cm3": {"300 K": 2e+19, "600 K": 7e+19, "900 K": 1e+20}, "seebeck_coefficient_at_that_power_factor_microvolt_per_K": {"300 K": -135, "600 K": -133, "900 K": -135}, "gap_of_these_bands_eV": 4.29}, "structure": {"cell": {"a": 5.197, "b": 4.892, "c": 8.522}, "sites": [["Li", "4c", 0.25, 0, 0.1919], ["Sb", "4c", 0.25, 0, 0.5948], ["O", "4d", 0.5915, 0.25, 0.25], ["O", "8e", 0.0752, 0.2071, 0.4192]], "relaxed_in": "r²SCAN", "starting_structure": "a measured one from the Crystallography Open Database"}, "ground_state": {"method": "r²SCAN", "program": "dft", "energy_above_hull_meV_per_atom": 0, "magnetic_order": "none"}, "notes_on_the_results": {"notes": ["The bands are r²SCAN's, corrected by a fit to HSE06's own levels at 38 k-points. Near the edges the fit misses a point that is left out of it by about 5 meV, on average.", "The bands have a gap of 4.29 eV, against a gap of 3.19 eV in r²SCAN with spin–orbit coupling.", "Within 0.3 eV of their bottom, the conduction bands have minima at Γ (one valley).", "The sums count the calculated bands' states within 1.2 eV of the band edges, with BoltzTraP2's limit on the Fermi function's argument (fd._FD_XMAX) set to 60. For the second set, our script finds the mean squared velocity at each energy in bins of 0.005 meV, on up to eight randomly shifted k-meshes.", "BoltzTraP2 interpolated the bands from 372 k-points that symmetry leaves distinct, and misses further points near the edges by about 1 meV. The crystal's lattice planes lie up to 8.5 Å apart, so each k-point near a band edge was put on a line of 12 across the zone, at right angles to those planes. As a check, the sums were repeated with lines of half as many, and with a Fourier series that is smoother from one line to the next, each time with other random shifts. That changes the given tables of Seebeck coefficients and conductivities by 5% or less, with a coefficient's size taken as at least 86 μV/K and at most 500. Any that it changes by over 5%, or doesn't give, is null, as is an axis's coefficient wherever its conductivity is. So is any mass or power factor that rests on one, or itself changes by over 10%, or whose best doping isn't settled.", "A Seebeck coefficient is also null where the Fermi level would lie over 0.5 eV beyond the gap, which wasn't calculated."]}, "run_times": {"this_property": ["r²SCAN+SOC single point with band energies, 4 runs (20 atoms, 48 k-points): from 10 s (bands at 29 k-points) to 26 s (bands at 42 k-points) on 16 vCPUs, summing to 71 s.", "Gaussian-process model of a hybrid's correction to the bands, 3 runs: 1 s each on 4 vCPUs (AMD EPYC), summing to 3 s.", "HSE06+SOC single point with band energies, 2 runs (20 atoms, 18 k-points, light settings): 2.8 min (bands at 12 k-points) and 4.0 min (bands at 18 k-points) on 16 vCPUs (Intel Xeon).", "r²SCAN+SOC single point with band energies, 3 runs (20 atoms, 48 k-points): from 65 s to 69 s (both of those: bands at 88 k-points) on 16 vCPUs (Intel Xeon), summing to 3.4 min.", "BoltzTraP2, band interpolation and Boltzmann transport, 3 runs (20 atoms, 15 bands): from 16 s to 23 s (both of those: 372 irreducible k-points) on 4 vCPUs (AMD EPYC), summing to 56 s.", "BoltzTraP2, band interpolation and search for valleys (20 atoms, 15 bands, 115 irreducible k-points): 2 s on 4 vCPUs (AMD EPYC).", "Together these used 3.1 vCPU-hours."]}}